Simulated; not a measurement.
{"formula": "C7H6ClN5Zn", "space_group": "P2_1/c", "property": "electric field gradients and quadrupole couplings", "method": {"name": "r²SCAN+rVV10", "program": "dft", "known_error": "In our tests on 74 crystals, 83 quadrupole couplings of various elements lay typically 10% from the measured ones, and within 25% four times in five, though small ones can be far off."}, "notes": ["The gradients are for atoms at rest. Vzz is the tensor's principal value of largest size. A coupling is the size of eQVzz/h, for the isotope's tabulated quadrupole moment Q (Stone, IAEA, INDC(NDS)-0833, 2021). A site's number counts its element's sites in the structure's order.", "Our tests had no ²H, and no ¹⁴N in a molecule. Where water or a CH₃, NH₃ or NH₄ group turns, a measured coupling is an average, and can be far smaller.", "The remaining notes are on the crystal's structure and ground state.", "The gap in r²SCAN+rVV10 is typically 20 to 30% too narrow, by our tests."], "caution": "Some of these results are doubtful; see the notes after them.", "values": {"sites": {"Zn": {"Vzz_1e21_V_per_m2": 1.75, "asymmetry": 0.95, "isotope": "67Zn", "quadrupole_coupling_size_MHz": 5.16, "highest_NQR_line_MHz": 1.38}, "C1": {"Vzz_1e21_V_per_m2": -1.89, "asymmetry": 0.92}, "C2": {"Vzz_1e21_V_per_m2": 1.3, "asymmetry": 0.91}, "C3": {"Vzz_1e21_V_per_m2": 3.11, "asymmetry": 0.93}, "C4": {"Vzz_1e21_V_per_m2": 2.7, "asymmetry": 0.02}, "C5": {"Vzz_1e21_V_per_m2": 3.73, "asymmetry": 0.38}, "C6": {"Vzz_1e21_V_per_m2": 3.08, "asymmetry": 0.11}, "C7": {"Vzz_1e21_V_per_m2": 3.09, "asymmetry": 0.92}, "N1": {"Vzz_1e21_V_per_m2": 5.5, "asymmetry": 0.92, "isotope": "14N", "quadrupole_coupling_size_MHz": 2.72, "highest_NQR_line_MHz": 2.66}, "N2": {"Vzz_1e21_V_per_m2": 5.52, "asymmetry": 0.77, "isotope": "14N", "quadrupole_coupling_size_MHz": 2.73, "highest_NQR_line_MHz": 2.57}, "N3": {"Vzz_1e21_V_per_m2": -9.52, "asymmetry": 0.45, "isotope": "14N", "quadrupole_coupling_size_MHz": 4.7, "highest_NQR_line_MHz": 4.06}, "N4": {"Vzz_1e21_V_per_m2": -9.14, "asymmetry": 0.51, "isotope": "14N", "quadrupole_coupling_size_MHz": 4.52, "highest_NQR_line_MHz": 3.97}, "N5": {"Vzz_1e21_V_per_m2": -5.61, "asymmetry": 0.03, "isotope": "14N", "quadrupole_coupling_size_MHz": 2.77, "highest_NQR_line_MHz": 2.1}, "H1": {"Vzz_1e21_V_per_m2": 2.63, "asymmetry": 0.05, "isotope": "2H", "quadrupole_coupling_size_MHz": 0.182, "highest_NQR_line_MHz": 0.139}, "H2": {"Vzz_1e21_V_per_m2": 2.79, "asymmetry": 0.07, "isotope": "2H", "quadrupole_coupling_size_MHz": 0.193, "highest_NQR_line_MHz": 0.148}, "H3": {"Vzz_1e21_V_per_m2": 2.61, "asymmetry": 0.06, "isotope": "2H", "quadrupole_coupling_size_MHz": 0.181, "highest_NQR_line_MHz": 0.138}, "H4": {"Vzz_1e21_V_per_m2": 2.81, "asymmetry": 0.07, "isotope": "2H", "quadrupole_coupling_size_MHz": 0.194, "highest_NQR_line_MHz": 0.149}, "H5": {"Vzz_1e21_V_per_m2": 2.83, "asymmetry": 0.05, "isotope": "2H", "quadrupole_coupling_size_MHz": 0.195, "highest_NQR_line_MHz": 0.149}, "H6": {"Vzz_1e21_V_per_m2": 2.71, "asymmetry": 0.07, "isotope": "2H", "quadrupole_coupling_size_MHz": 0.187, "highest_NQR_line_MHz": 0.144}, "Cl": {"Vzz_1e21_V_per_m2": 12.5, "asymmetry": 0.15, "Vzz_axis": "towards a neighbouring Zn", "isotope": "35Cl", "quadrupole_coupling_size_MHz": 24.6, "highest_NQR_line_MHz": 12.4}}}, "structure": {"cell": {"a": 8.655, "b": 9.206, "c": 14.095, "beta": 124.01}, "sites": [["Zn", "4e", 0.0666, 0.2287, 0.408], ["C", "4e", 0.0272, 0.0442, 0.7337], ["C", "4e", 0.2043, 0.0752, 0.7447], ["C", "4e", 0.3145, 0.0832, 0.0918], ["C", "4e", 0.3608, 0.6307, 0.3916], ["C", "4e", 0.366, 0.5218, 0.325], ["C", "4e", 0.4673, -0.0005, 0.1663], ["C", "4e", 0.4798, 0.2111, 0.0355], ["N", "4e", 0.0406, 0.6154, 0.7148], ["N", "4e", 0.0926, 0.0599, 0.3313], ["N", "4e", 0.2057, 0.5536, 0.7503], ["N", "4e", 0.2367, 0.0513, 0.3193], ["N", "4e", 0.319, 0.1875, 0.0266], ["H", "4e", 0.1782, 0.0663, 0.6594], ["H", "4e", 0.1828, 0.0673, 0.0828], ["H", "4e", 0.2442, 0.1883, 0.7712], ["H", "4e", 0.2362, 0.6537, 0.3898], ["H", "4e", 0.4534, 0.5832, 0.7156], ["H", "4e", 0.4784, 0.204, 0.4817], ["Cl", "4e", 0.1147, 0.7085, 0.0288]], "relaxed_in": "r²SCAN+rVV10", "starting_structure": "a measured one from the Crystallography Open Database"}, "ground_state": {"method": "r²SCAN+rVV10", "program": "dft", "energy_above_hull_meV_per_atom": 231, "magnetic_order": "none"}, "notes_on_the_results": {"notes": ["Among the atoms of Cl, Vzz lies along 2 different directions.", "By Löwdin's projections, Cl's p orbital along the axis of Vzz holds 1.80 electrons, and the two across it 1.96 each on average. These counts move charge from anions to cations, so they compare only between sites with like neighbours, and to about 0.03 electron. In our tests an imbalance of under 0.2 electron followed the gradient poorly.", "Where the asymmetry is near 1, Vzz's sign and axis say little."]}, "run_times": {"this_property": ["r²SCAN+rVV10 single point with electric field gradients (80 atoms, 54 k-points): 31 s on 16 vCPUs (AMD EPYC).", "r²SCAN+rVV10 single point (80 atoms, 54 k-points): 70 s on 16 vCPUs (AMD EPYC).", "Together these used 27 vCPU-minutes."]}}